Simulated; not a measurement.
{"material": "amorphous SiO₂/largely crystalline HfO₂ with an oxide layer of 50% Be and 50% Ho, at 10.9×10¹⁴ cations/cm²", "family": "thinner and thicker dipole layers between amorphous silica and largely crystalline hafnia", "design": {"dopant": "Ho", "codopant": "Be", "share": 50, "cations": 12}, "added_cations_1e14_per_cm2": {"Be": 5.44, "Ho": 5.44}, "method": "Learned potentials made this structure. NEP89 quenched the two films, and PET-MAD relaxed them, and then, with every mass set to 25 u, melted the middle of the stack at 5000 K, held it at 3200 K for 4.5 ps, cooled it to 1400 K in 9 ps and then to 100 K, and relaxed it. r²SCAN in our DFT code at 500 eV (PAW, Γ point, dipole correction) then relaxed it for up to 12 steps, towards 0.12 eV/Å. Atoms tagged 0 stayed where the potentials put them, and those tagged 2 moved as one body. The undoped stacks' and crystalline oxides' values were calculated beforehand in our DFT code, with the same PAW files. A threshold shift is the vacuum step of a blank, which is the same stack with a layer of HfO₂, less this stack's. The learned potential is poor for open 4f shells, so it melted Y in place of Ho, and only the DFT relaxation tells the two apart. There Ho is trivalent, with its 4f electrons held in the core, so their levels are left out of the gap. The blank's layer has as many cations as this one. What HSE06 adds to the blank is taken from a blank with eight. No cell was tested for whether bonds still join the silica to the hafnia.", "check_against_measurements": "At this dose the method failed its check. With La, Al and Y, mean shifts from the blank were 0.37 V off, where predicting no shift gives 0.29, though the three came out in the measured order. From the stack with no layer, which wasn't the check's zero, they were 0.20 V off. The measured values were interpolated or scaled from other doses, and the other elements and quantities are unchecked at this one. No measured shift was compared for Be. No measured shift was compared for Ho.", "limits": "There is no silicon channel, gate metal or fixed charge, and the layer was put at the interface by hand. The potentials have no explicit long-range electrostatics. PET-MAD's energies favour large dipoles more than r²SCAN's do, so it probably exaggerates differences between layers. The slab's free faces can set its gap. The melt's height is fixed by an assumed volume for each oxide, which the added thickness mostly repeats.", "note": "This is one small glass. Its step scatters from glass to glass by 0.6 to 1.2 V, depending on the layer, so only the mean of many is a prediction. A state's shares are as our DFT code divides it among the atoms, and another division would give other shares.", "caution": "Some of these results are doubtful; see the notes after them.", "zero_of_the_shifts": "The blank only adds HfO₂ to HfO₂, which should shift nothing, yet its vacuum step lies 0.41 ± 0.05 V from that of the stack with no layer, for an unknown cause. So the zero of these shifts is unsure by about that much, and those from the blank were mostly more negative than the measured ones. This layer's mean shift is negative from the blank and positive from the stack with no layer, so the calculation doesn't show which way it moves a threshold.", "threshold_shift_of_all_cells_V": {"mean": -0.375, "standard_error": 0.075, "cells": 128, "mean_from_the_stack_with_no_layer": 0.035}, "r2SCAN": {"vacuum_step_hafnia_less_silica_eV": -0.237, "slab_gap_eV": 4.032, "highest_filled_state_shares": {"O": 0.95, "Si": 0.0, "Hf": 0.05, "Ho": 0.0, "Be": 0.0}, "lowest_empty_state_shares": {"O": 0.52, "Si": 0.03, "Hf": 0.2, "Ho": 0.24, "Be": 0.01}, "threshold_shift_V": -1.109, "largest_force_left_eV_per_angstrom": 0.088, "dopants": {"Be": {"effective_coordination_number": 3.06, "oxygen_bond_angstrom": 1.564, "share_of_its_oxygens_on_Si": 0.8, "share_of_its_oxygens_on_Hf": 0.2}, "Ho": {"effective_coordination_number": 5.16, "oxygen_bond_angstrom": 2.23, "share_of_its_oxygens_on_Si": 0.22, "share_of_its_oxygens_on_Hf": 0.81}}, "Si_O_Si_bridges": 39, "oxygens_on_one_Si": 18, "O_O_bonds": 0}, "HSE06_on_that_structure": {"vacuum_step_hafnia_less_silica_eV": -0.304, "slab_gap_eV": 5.086}, "structure_from_the_learned_potentials": {"cell_angstrom": [10.5, 10.5, 29.0], "elements": "O Si Si Si O O O Si O O O O O O O Si O O Si Si O O Si O O Si O O Si O Si O Si O Si O O O Si O O O O O Si Si O O O Si O O O O Si O O Si O O O O O Si O Si O Si Si Si O O O O Hf O O O Hf Hf O Hf O Hf Hf O O Hf O O O O Hf O O O O Hf Hf O O O Hf O O Hf O O O O Hf O Hf Hf O O Hf Hf Hf O O O O O O O O O Hf O O Hf Hf Hf Hf O O O O Hf O O O O Ho O Ho Be Be Ho Be O O Ho O O O O O O O Ho O O O Be O Ho Be Be O", "tags": "000101011001010100111011011100010111100000010000100101010111101011000101121212111112222212121112122222221121222112121211212212111121221211222111111111111111111111111111111", "positions_angstrom": [[7.743, 0.365, 5.378], [9.655, 6.299, 7.997], [7.18, 1.645, 6.254], [9.546, 5.907, 10.841], [1.966, 5.513, 5.581], [2.613, 3.853, 9.473], [10.245, 7.582, 7.212], [1.521, 9.381, 9.99], [10.427, 9.707, 9.646], [6.762, 8.245, 5.184], [7.498, 1.3, 7.832], [9.727, 1.822, 10.343], [8.402, 5.485, 7.347], [2.957, 9.516, 12.96], [0.429, 5.288, 7.919], [6.831, 10.198, 11.545], [3.124, 0.401, 6.605], [3.268, 7.054, 7.343], [1.039, 5.772, 14.552], [2.644, 3.692, 11.062], [5.944, 5.52, 11.94], [9.973, 4.476, 5.627], [4.589, 6.074, 11.158], [3.401, 5.031, 11.563], [5.882, 6.712, 7.171], [9.035, 4.032, 14.171], [8.433, 6.599, 11.864], [7.168, 10.077, 9.959], [1.796, 0.036, 7.475], [5.55, 1.588, 6.054], [4.544, 6.226, 7.929], [1.686, 6.872, 13.511], [3.195, 3.532, 8.021], [9.277, 6.733, 9.478], [1.001, 7.456, 12.158], [7.827, 9.305, 12.483], [9.588, 2.47, 13.969], [1.057, 1.199, 8.369], [6.973, 10.341, 8.38], [4.412, 6.795, 5.045], [4.245, 4.676, 7.547], [9.366, 8.758, 5.193], [4.045, 2.17, 8.13], [1.148, 3.135, 11.493], [7.913, 9.271, 5.773], [8.308, 4.665, 5.949], [7.144, 5.593, 5.146], [2.264, 9.379, 8.52], [0.554, 6.125, 11.327], [2.872, 6.86, 5.765], [5.365, 10.351, 8.022], [4.747, 6.289, 9.556], [7.734, 9.245, 7.422], [4.251, 7.457, 11.866], [6.051, 6.814, 5.56], [1.888, 8.199, 10.968], [7.751, 3.126, 5.923], [4.397, 8.762, 12.794], [7.802, 4.253, 13.16], [0.349, 6.443, 15.85], [2.157, 4.676, 14.935], [1.903, 3.441, 7.009], [9.198, 4.364, 10.766], [0.908, 4.65, 6.486], [1.62, 0.448, 10.724], [2.653, 0.095, 14.134], [0.64, 10.018, 6.504], [0.274, 8.526, 6.013], [4.538, 0.976, 7.172], [0.245, 0.824, 9.726], [1.712, 7.989, 5.375], [6.983, 1.177, 12.194], [3.779, 0.196, 17.269], [2.226, 5.803, 22.134], [6.522, 2.453, 19.381], [10.2, 2.308, 21.927], [9.55, 0.064, 15.785], [2.227, 9.304, 22.137], [3.116, 0.906, 19.082], [6.065, 4.055, 15.848], [6.865, 10.029, 15.624], [5.434, 6.045, 18.914], [10.138, 5.863, 18.595], [3.693, 9.302, 23.534], [6.357, 0.559, 22.432], [7.472, 2.31, 22.135], [4.945, 5.808, 21.95], [6.357, 7.557, 22.433], [2.027, 4.781, 17.765], [4.988, 0.556, 23.907], [6.232, 4.384, 20.097], [7.803, 4.059, 23.951], [9.128, 6.094, 16.875], [8.505, 3.217, 19.535], [8.747, 8.802, 19.046], [7.47, 9.309, 22.138], [0.979, 7.603, 20.228], [3.693, 2.302, 23.534], [8.95, 2.307, 23.515], [10.242, 7.558, 23.882], [7.802, 0.56, 23.95], [10.198, 5.806, 21.927], [3.692, 5.802, 23.532], [4.944, 9.308, 21.951], [1.086, 4.061, 20.307], [8.327, 9.791, 17.295], [2.545, 7.552, 23.951], [1.184, 0.517, 20.286], [2.545, 4.052, 23.95], [4.988, 7.554, 23.908], [1.113, 0.552, 22.415], [1.919, 9.939, 15.403], [0.037, 9.308, 19.716], [1.113, 4.052, 22.413], [6.456, 5.89, 14.779], [2.544, 0.552, 23.955], [2.489, 3.456, 16.458], [8.95, 5.806, 23.515], [0.78, 0.456, 16.747], [4.347, 2.823, 16.264], [10.243, 4.054, 23.883], [6.36, 7.451, 20.269], [10.24, 0.557, 23.883], [4.988, 4.056, 23.909], [3.905, 9.571, 19.538], [4.946, 2.309, 21.952], [1.091, 2.183, 15.642], [5.427, 8.005, 17.87], [1.564, 5.738, 19.396], [1.301, 9.405, 18.075], [2.228, 2.301, 22.137], [5.489, 1.01, 16.406], [1.112, 7.553, 22.413], [8.949, 9.307, 23.515], [5.873, 9.317, 19.649], [7.472, 5.808, 22.136], [6.533, 0.616, 20.369], [1.69, 1.936, 18.023], [7.803, 7.557, 23.949], [6.357, 4.058, 22.433], [10.198, 9.307, 21.927], [10.302, 4.977, 13.8], [4.495, 2.19, 19.192], [5.122, 5.295, 17.104], [8.46, 5.358, 20.006], [6.569, 2.037, 14.871], [6.23, 7.744, 15.771], [0.592, 2.074, 14.209], [1.949, 1.604, 11.858], [3.242, 8.447, 17.76], [10.144, 3.18, 10.898], [6.55, 10.487, 18.017], [9.762, 0.531, 18.295], [5.162, 2.142, 13.084], [5.046, 4.043, 14.033], [3.445, 6.606, 19.093], [8.528, 4.406, 15.717], [3.406, 2.369, 11.668], [6.594, 2.568, 17.39], [4.086, 0.806, 14.488], [4.939, 8.4, 14.24], [10.442, 2.306, 19.609], [10.255, 8.39, 12.51], [7.496, 5.865, 18.135], [8.377, 7.906, 16.438], [8.799, 8.116, 12.29], [5.286, 9.809, 11.884], [8.13, 0.631, 14.128], [7.518, 5.338, 12.128], [5.792, 5.254, 13.553], [1.601, 1.179, 13.366]]}, "structure_after_r2SCAN": {"cell_angstrom": [10.5, 10.5, 29.0], "elements": "O Si Si Si O O O Si O O O O O O O Si O O Si Si O O Si O O Si O O Si O Si O Si O Si O O O Si O O O O O Si Si O O O Si O O O O Si O O Si O O O O O Si O Si O Si Si Si O O O O Hf O O O Hf Hf O Hf O Hf Hf O O Hf O O O O Hf O O O O Hf Hf O O O Hf O O Hf O O O O Hf O Hf Hf O O Hf Hf Hf O O O O O O O O O Hf O O Hf Hf Hf Hf O O O O Hf O O O O Ho O Ho Be Be Ho Be O O Ho O O O O O O O Ho O O O Be O Ho Be Be O", "tags": "000101011001010100111011011100010111100000010000100101010111101011000101121212111112222212121112122222221121222112121211212212111121221211222111111111111111111111111111111", "positions_angstrom": [[7.743, 0.365, 5.378], [9.655, 6.299, 7.997], [7.18, 1.645, 6.254], [9.569, 5.937, 10.833], [1.966, 5.513, 5.581], [2.63, 3.87, 9.47], [10.245, 7.582, 7.212], [1.546, 9.408, 9.998], [10.447, 9.73, 9.677], [6.762, 8.245, 5.184], [7.498, 1.3, 7.832], [9.762, 1.849, 10.369], [8.402, 5.485, 7.347], [2.99, 9.55, 12.944], [0.429, 5.288, 7.919], [6.852, 10.227, 11.545], [3.124, 0.401, 6.605], [3.268, 7.054, 7.343], [1.101, 5.795, 14.495], [2.686, 3.708, 11.059], [5.969, 5.586, 11.963], [9.973, 4.476, 5.627], [4.612, 6.106, 11.164], [3.44, 5.045, 11.558], [5.882, 6.712, 7.171], [9.096, 4.072, 14.126], [8.47, 6.646, 11.862], [7.184, 10.099, 9.954], [1.796, 0.036, 7.475], [5.55, 1.588, 6.054], [4.544, 6.226, 7.929], [1.745, 6.9, 13.463], [3.195, 3.532, 8.021], [9.27, 6.751, 9.467], [1.038, 7.49, 12.135], [7.878, 9.359, 12.471], [9.624, 2.51, 13.904], [1.057, 1.199, 8.369], [6.973, 10.341, 8.38], [4.412, 6.795, 5.045], [4.245, 4.676, 7.547], [9.366, 8.758, 5.193], [4.045, 2.17, 8.13], [1.195, 3.162, 11.494], [7.913, 9.271, 5.773], [8.308, 4.665, 5.949], [7.144, 5.593, 5.146], [2.264, 9.379, 8.52], [0.582, 6.177, 11.283], [2.872, 6.86, 5.765], [5.365, 10.351, 8.022], [4.763, 6.301, 9.553], [7.734, 9.245, 7.422], [4.244, 7.482, 11.858], [6.051, 6.814, 5.56], [1.932, 8.222, 10.954], [7.751, 3.126, 5.923], [4.419, 8.782, 12.788], [7.846, 4.301, 13.137], [0.411, 6.487, 15.777], [2.239, 4.723, 14.872], [1.903, 3.441, 7.009], [9.257, 4.392, 10.74], [0.908, 4.65, 6.486], [1.664, 0.477, 10.709], [2.699, 0.159, 14.095], [0.64, 10.018, 6.504], [0.274, 8.526, 6.013], [4.538, 0.976, 7.172], [0.266, 0.845, 9.744], [1.712, 7.989, 5.375], [6.977, 1.212, 12.177], [3.891, 0.222, 17.213], [2.434, 5.909, 22.048], [6.651, 2.546, 19.352], [10.407, 2.414, 21.842], [9.594, 0.175, 15.741], [2.435, 9.41, 22.051], [3.217, 0.985, 19.002], [6.136, 4.115, 15.859], [6.926, 10.08, 15.565], [5.514, 6.125, 18.89], [10.21, 5.949, 18.526], [3.9, 9.408, 23.449], [6.565, 0.665, 22.347], [7.68, 2.417, 22.049], [5.152, 5.915, 21.865], [6.565, 7.663, 22.347], [2.08, 4.871, 17.674], [5.195, 0.662, 23.821], [6.373, 4.477, 20.045], [8.01, 4.165, 23.866], [9.196, 6.172, 16.808], [8.643, 3.331, 19.476], [8.899, 8.84, 18.96], [7.677, 9.415, 22.052], [1.143, 7.72, 20.124], [3.9, 2.408, 23.449], [9.157, 2.414, 23.43], [10.449, 7.664, 23.796], [8.009, 0.666, 23.864], [10.406, 5.913, 21.842], [3.899, 5.909, 23.447], [5.152, 9.414, 21.866], [1.266, 4.129, 20.224], [8.424, 9.853, 17.251], [2.752, 7.658, 23.865], [1.344, 0.63, 20.204], [2.752, 4.159, 23.865], [5.196, 7.66, 23.822], [1.32, 0.659, 22.33], [1.965, 10.034, 15.372], [0.168, 9.409, 19.646], [1.32, 4.158, 22.327], [6.523, 5.965, 14.79], [2.752, 0.658, 23.87], [2.566, 3.518, 16.41], [9.157, 5.912, 23.429], [0.828, 0.565, 16.695], [4.426, 2.856, 16.244], [10.45, 4.16, 23.798], [6.51, 7.544, 20.189], [10.448, 0.663, 23.797], [5.196, 4.162, 23.823], [3.993, 9.652, 19.499], [5.153, 2.415, 21.866], [1.133, 2.28, 15.576], [5.497, 8.064, 17.829], [1.646, 5.821, 19.314], [1.41, 9.522, 18.001], [2.435, 2.407, 22.051], [5.577, 1.066, 16.392], [1.32, 7.66, 22.327], [9.156, 9.413, 23.429], [5.966, 9.406, 19.612], [7.679, 5.914, 22.05], [6.699, 0.7, 20.29], [1.798, 2.032, 17.944], [8.01, 7.663, 23.864], [6.565, 4.164, 22.348], [10.405, 9.413, 21.842], [10.374, 4.997, 13.733], [4.624, 2.233, 19.13], [5.167, 5.297, 17.124], [8.547, 5.461, 19.906], [6.63, 2.088, 14.835], [6.3, 7.835, 15.755], [0.632, 2.135, 14.15], [2.013, 1.631, 11.835], [3.329, 8.521, 17.769], [10.19, 3.212, 10.913], [6.648, 10.519, 17.964], [9.86, 0.62, 18.277], [5.217, 2.228, 13.088], [5.096, 4.108, 14.047], [3.536, 6.669, 19.042], [8.62, 4.46, 15.67], [3.465, 2.388, 11.643], [6.708, 2.625, 17.363], [4.129, 0.881, 14.414], [4.971, 8.416, 14.228], [10.576, 2.417, 19.562], [10.299, 8.426, 12.494], [7.563, 5.937, 18.042], [8.446, 7.982, 16.362], [8.84, 8.166, 12.285], [5.324, 9.79, 11.861], [8.16, 0.698, 14.102], [7.531, 5.423, 12.17], [5.821, 5.33, 13.586], [1.639, 1.224, 13.323]]}, "notes_on_the_results": {"known_limit": "Where our DFT code holds a lanthanide's 4f shell in the core, it uses pslibrary's PAW files with an added f projector. That projector was set by agreement with VASP, so a repeat in VASP isn't wholly independent. "}, "run_times": ["melt and quench of 2 cells with the learned potential PET-MAD, 64 runs (171 atoms): 2,297 to 5,352 s each on 4 vCPUs (AMD EPYC, Intel Xeon).", "r²SCAN relaxation in our DFT code, 128 runs (171 atoms): 134 to 730 s each on 16 vCPUs (AMD EPYC, Intel Xeon).", "HSE06 single point in our DFT code, 4 runs (171 atoms): 404 to 484 s each on 16 vCPUs (AMD EPYC)."]}